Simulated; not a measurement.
{"material": "amorphous SiO₂/largely crystalline HfO₂ with an oxide layer of 50% Ce and 50% Mg", "family": "dipole layers between amorphous silica and largely crystalline hafnia", "design": {"dopant": "Ce", "codopant": "Mg", "share": 50}, "added_cations_1e14_per_cm2": {"Ce": 3.63, "Mg": 3.63}, "method": "Learned potentials made this structure. NEP89 quenched the two films, and PET-MAD relaxed them, and then, with every mass set to 25 u, melted the middle of the stack at 5000 K, held it at 3200 K for 4.5 ps, cooled it to 1400 K in 9 ps and then to 100 K, and relaxed it. r²SCAN at 500 eV (PAW, Γ point, dipole correction) then relaxed it for up to 12 steps, towards 0.12 eV/Å. Atoms tagged 0 stayed where the potentials put them, and those tagged 2 moved as one body. The undoped stacks' and crystalline oxides' values were calculated beforehand in the DFT code, with the same PAW files. A threshold shift is the vacuum step of a blank, which is the same stack with a layer of HfO₂, less this stack's.", "check_against_measurements": "This method missed its check: for six elements, differences between mean shifts were 0.32 V off, where 0.25 was allowed and predicting no change gives 0.44. That supports a large change's direction, and not its size. The other quantities are unchecked. No measured shift was compared for Ce.", "limits": "There is no silicon channel, gate metal or fixed charge, and the layer was put at the interface by hand. The potentials have no explicit long-range electrostatics. PET-MAD's energies favour large dipoles more than r²SCAN's do, so it probably exaggerates differences between layers. The slab's free faces can set its gap. The melt's height is fixed by an assumed volume for each oxide, which the added thickness mostly repeats.", "note": "This is one small glass. Its step scatters from glass to glass by 0.6 to 1.2 V, depending on the layer, so only the mean of many is a prediction. A state's shares are as the DFT code divides it among the atoms, and another division would give other shares.", "zero_of_the_shifts": "The blank only adds HfO₂ to HfO₂, which should shift nothing, yet its vacuum step lies 0.26 ± 0.05 V from that of the stack with no layer, for an unknown cause. So the zero of these shifts is unsure by about that much, and those from the blank were mostly more negative than the measured ones.", "threshold_shift_of_all_cells_V": {"mean": -0.422, "standard_error": 0.064, "cells": 125, "mean_from_the_stack_with_no_layer": -0.147}, "r2SCAN": {"vacuum_step_hafnia_less_silica_eV": 0.273, "slab_gap_eV": 0.865, "highest_filled_state_shares": {"Si": 0.0, "O": 0.95, "Hf": 0.05, "Ce": 0.0, "Mg": 0.0}, "lowest_empty_state_shares": {"Si": 0.0, "O": 0.03, "Hf": 0.0, "Ce": 0.97, "Mg": 0.0}, "threshold_shift_V": -1.234, "largest_force_left_eV_per_angstrom": 0.103, "dopants": {"Ce": {"effective_coordination_number": 4.22, "oxygen_bond_angstrom": 2.17, "share_of_its_oxygens_on_Si": 0.39, "share_of_its_oxygens_on_Hf": 0.5}, "Mg": {"effective_coordination_number": 3.98, "oxygen_bond_angstrom": 1.993, "share_of_its_oxygens_on_Si": 0.62, "share_of_its_oxygens_on_Hf": 0.44}}, "Si_O_Si_bridges": 40, "oxygens_on_one_Si": 16, "O_O_bonds": 0}, "structure_from_the_learned_potentials": {"cell_angstrom": [10.5, 10.5, 29.0], "elements": "Si O Si O O Si Si O Si O O O O Si O Si O O O O Si O Si O O Si Si Si O O O O Si O O Si O O O Si O O O Si O Si O O O O O O O Si Si O O O O O O O Si Si Si O Si O O Si O O Hf Hf Hf Hf Hf O O O Hf Hf O Hf Hf O O O O O O Hf O O O O O O Hf Hf O Hf O O O O O O Hf O O O Hf O Hf O Hf Hf O O O O O Hf O Hf O O O O O Hf Hf O Hf Hf O O O O O O O O Ce O O Mg O Ce Mg O O O O Mg O Ce Ce O O O Mg O", "tags": "11110010100100000000010111100001010100101010001010110011000111111111001122212222211122112112121211111212111212122212112122121212122112212111212211111111111111111111", "positions_angstrom": [[6.987, 4.732, 9.205], [7.372, 7.036, 13.783], [9.69, 2.449, 12.936], [6.345, 1.506, 12.056], [0.617, 8.298, 5.796], [5.634, 7.336, 8.477], [2.439, 6.184, 11.738], [6.863, 6.361, 8.926], [10.306, 7.385, 11.113], [8.092, 10.269, 7.872], [0.619, 5.64, 5.932], [5.088, 8.055, 9.806], [3.835, 1.949, 5.306], [0.667, 4.243, 6.762], [4.625, 6.351, 7.651], [8.202, 0.136, 6.278], [4.425, 3.103, 7.547], [7.179, 9.641, 5.466], [0.771, 4.534, 8.36], [8.822, 2.155, 8.507], [4.677, 1.736, 8.386], [5.624, 4.128, 9.886], [8.435, 2.931, 7.14], [1.612, 0.464, 10.14], [3.485, 7.414, 11.725], [9.44, 8.921, 15.643], [3.025, 0.87, 10.856], [1.352, 7.004, 6.392], [7.817, 1.752, 6.155], [5.42, 7.312, 5.304], [9.778, 3.491, 6.44], [2.584, 8.652, 9.488], [3.579, 0.453, 5.949], [3.861, 8.496, 16.389], [2.006, 3.444, 6.329], [4.443, 2.17, 15.828], [9.753, 10.49, 5.798], [1.272, 7.04, 8.025], [5.872, 1.385, 16.151], [5.799, 8.831, 5.871], [3.865, 10.019, 11.228], [2.869, 7.014, 5.844], [4.493, 6.668, 14.342], [7.788, 0.97, 8.921], [6.238, 1.427, 8.71], [0.658, 9.84, 6.294], [8.16, 4.373, 10.205], [2.009, 0.063, 5.739], [10.275, 6.176, 9.995], [0.725, 9.852, 7.903], [8.09, 0.47, 10.388], [4.273, 2.796, 14.326], [3.978, 0.544, 7.527], [3.627, 3.347, 6.152], [3.779, 8.53, 10.593], [0.134, 8.764, 10.316], [5.976, 8.555, 7.464], [4.214, 4.76, 5.553], [7.401, 4.099, 7.663], [9.271, 8.81, 14.021], [8.704, 3.587, 13.48], [3.924, 1.775, 9.811], [8.147, 8.253, 13.029], [1.123, 5.922, 9.145], [7.59, 0.504, 11.948], [2.811, 4.857, 12.574], [1.233, 9.55, 9.416], [8.885, 7.475, 11.799], [4.566, 9.791, 5.388], [4.319, 6.324, 6.048], [8.908, 1.065, 12.718], [2.335, 5.688, 10.153], [6.826, 4.436, 22.164], [9.413, 2.683, 23.262], [4.163, 9.685, 23.255], [7.527, 5.039, 14.09], [9.415, 9.682, 23.26], [8.266, 0.936, 23.688], [5.417, 6.184, 21.679], [2.695, 6.185, 21.875], [1.579, 4.436, 22.166], [5.517, 6.202, 19.578], [9.47, 7.796, 19.379], [2.66, 4.359, 18.209], [9.412, 6.181, 23.262], [5.457, 4.438, 23.639], [6.627, 4.479, 20.088], [1.367, 7.966, 19.94], [0.207, 7.938, 23.628], [6.812, 6.391, 18.002], [6.563, 4.912, 15.769], [1.58, 7.936, 22.158], [4.109, 3.495, 16.732], [8.265, 4.436, 23.69], [1.311, 2.829, 17.369], [0.206, 4.431, 23.636], [9.178, 4.975, 18.748], [1.132, 6.001, 17.807], [2.247, 1.076, 18.158], [0.078, 3.308, 15.85], [9.263, 4.967, 15.868], [6.828, 7.93, 22.16], [3.498, 2.406, 18.998], [2.692, 2.688, 21.878], [6.118, 0.936, 19.992], [1.389, 4.728, 15.212], [5.983, 4.59, 12.984], [0.168, 2.678, 21.68], [5.404, 2.854, 19.582], [7.947, 6.182, 21.868], [8.975, 10.436, 16.041], [5.414, 2.694, 21.679], [6.83, 0.936, 22.16], [2.692, 9.686, 21.867], [0.072, 9.662, 19.554], [5.456, 0.937, 23.627], [7.704, 0.97, 17.222], [5.223, 9.616, 19.586], [8.266, 7.928, 23.688], [8.86, 2.589, 16.752], [7.942, 2.687, 21.874], [3.016, 7.939, 23.685], [1.29, 0.778, 19.977], [4.163, 2.687, 23.265], [4.252, 4.706, 19.373], [1.577, 0.935, 22.161], [6.337, 9.633, 17.819], [3.016, 0.934, 23.686], [0.367, 2.308, 14.099], [0.165, 9.687, 21.675], [5.457, 7.936, 23.631], [7.876, 8.271, 18.369], [7.84, 4.431, 17.444], [3.016, 4.439, 23.696], [4.164, 6.186, 23.264], [0.117, 6.027, 19.554], [5.415, 9.681, 21.672], [6.666, 8.049, 20.045], [8.737, 10.244, 18.7], [3.515, 5.916, 17.05], [0.172, 6.181, 21.681], [1.539, 4.609, 19.96], [0.206, 0.93, 23.634], [7.939, 9.683, 21.878], [2.526, 7.993, 17.794], [3.706, 10.194, 18.508], [0.988, 6.874, 12.12], [0.308, 6.248, 15.994], [0.328, 8.164, 15.973], [3.756, 4.969, 15.004], [4.796, 10.186, 16.435], [2.941, 1.902, 12.055], [6.834, 2.776, 18.136], [4.223, 7.745, 19.328], [6.009, 9.289, 15.072], [1.763, 3.16, 12.862], [1.111, 9.863, 17.864], [5.071, 3.201, 11.799], [5.866, 7.533, 15.742], [8.306, 7.962, 16.414], [3.336, 1.044, 16.246], [7.291, 9.478, 12.406], [9.827, 3.64, 10.035], [0.085, 2.993, 11.678]]}, "structure_after_r2SCAN": {"cell_angstrom": [10.5, 10.5, 29.0], "elements": "Si O Si O O Si Si O Si O O O O Si O Si O O O O Si O Si O O Si Si Si O O O O Si O O Si O O O Si O O O Si O Si O O O O O O O Si Si O O O O O O O Si Si Si O Si O O Si O O Hf Hf Hf Hf Hf O O O Hf Hf O Hf Hf O O O O O O Hf O O O O O O Hf Hf O Hf O O O O O O Hf O O O Hf O Hf O Hf Hf O O O O O Hf O Hf O O O O O Hf Hf O Hf Hf O O O O O O O O Ce O O Mg O Ce Mg O O O O Mg O Ce Ce O O O Mg O", "tags": "11110010100100000000010111100001010100101010001010110011000111111111001122212222211122112112121211111212111212122212112122121212122112212111212211111111111111111111", "positions_angstrom": [[7.046, 4.746, 9.208], [7.246, 7.434, 13.826], [9.675, 2.799, 13.162], [6.209, 1.752, 11.97], [0.617, 8.298, 5.796], [5.634, 7.336, 8.477], [2.303, 6.294, 11.718], [6.863, 6.361, 8.926], [10.228, 7.584, 11.102], [8.092, 10.269, 7.872], [0.619, 5.64, 5.932], [5.071, 8.078, 9.788], [3.835, 1.949, 5.306], [0.667, 4.243, 6.762], [4.625, 6.351, 7.651], [8.202, 0.136, 6.278], [4.425, 3.103, 7.547], [7.179, 9.641, 5.466], [0.771, 4.534, 8.36], [8.822, 2.155, 8.507], [4.677, 1.736, 8.386], [5.678, 4.198, 9.919], [8.435, 2.931, 7.14], [1.652, 0.584, 10.097], [3.415, 7.466, 11.661], [9.164, 9.614, 15.695], [3.064, 0.956, 10.857], [1.352, 7.004, 6.392], [7.817, 1.752, 6.155], [5.42, 7.312, 5.304], [9.778, 3.491, 6.44], [2.568, 8.725, 9.46], [3.579, 0.453, 5.949], [3.61, 9.144, 16.395], [2.006, 3.444, 6.329], [4.077, 2.838, 15.846], [9.753, 10.49, 5.798], [1.272, 7.04, 8.025], [5.543, 2.104, 16.076], [5.799, 8.831, 5.871], [3.871, 10.077, 11.196], [2.869, 7.014, 5.844], [4.329, 7.099, 14.294], [7.788, 0.97, 8.921], [6.238, 1.427, 8.71], [0.658, 9.84, 6.294], [8.273, 4.382, 10.134], [2.009, 0.063, 5.739], [10.151, 6.425, 9.945], [0.725, 9.852, 7.903], [8.142, 0.722, 10.451], [3.736, 3.337, 14.313], [3.978, 0.544, 7.527], [3.627, 3.347, 6.152], [3.762, 8.589, 10.561], [0.106, 8.974, 10.347], [5.976, 8.555, 7.464], [4.214, 4.76, 5.553], [7.401, 4.099, 7.663], [9.098, 9.289, 14.082], [8.845, 4.01, 13.883], [3.946, 1.851, 9.808], [8.076, 8.606, 13.062], [0.972, 5.955, 9.153], [7.52, 0.838, 11.986], [2.68, 5.041, 12.638], [1.242, 9.653, 9.422], [8.865, 7.78, 11.892], [4.566, 9.791, 5.388], [4.319, 6.324, 6.048], [8.71, 1.533, 12.852], [2.167, 5.71, 10.185], [6.428, 5.261, 22.203], [9.015, 3.508, 23.302], [3.765, 10.51, 23.294], [7.432, 5.478, 14.288], [9.017, 10.507, 23.299], [7.868, 1.761, 23.727], [5.018, 7.008, 21.719], [2.297, 7.01, 21.914], [1.181, 5.261, 22.206], [5.144, 7.0, 19.615], [9.076, 8.615, 19.438], [2.235, 5.118, 18.281], [9.014, 7.006, 23.301], [5.059, 5.263, 23.678], [6.265, 5.271, 20.079], [0.985, 8.792, 19.966], [-0.192, 8.762, 23.668], [6.414, 7.177, 17.997], [6.287, 5.504, 15.83], [1.181, 8.761, 22.198], [3.768, 4.185, 16.707], [7.867, 5.261, 23.73], [0.965, 3.591, 17.37], [-0.192, 5.256, 23.676], [8.814, 5.81, 18.812], [0.771, 6.813, 17.886], [1.887, 1.849, 18.207], [-0.295, 3.97, 15.817], [8.877, 5.672, 15.946], [6.43, 8.755, 22.2], [3.116, 3.2, 19.049], [2.294, 3.512, 21.918], [5.723, 1.731, 20.045], [0.928, 5.469, 15.26], [6.143, 4.67, 13.012], [-0.23, 3.503, 21.72], [5.022, 3.64, 19.621], [7.549, 7.006, 21.908], [8.637, 11.135, 15.986], [5.015, 3.518, 21.718], [6.431, 1.76, 22.2], [2.294, 10.511, 21.906], [-0.294, 10.469, 19.592], [5.057, 1.762, 23.667], [7.377, 1.698, 17.218], [4.859, 10.416, 19.619], [7.868, 8.753, 23.727], [8.53, 3.326, 16.85], [7.544, 3.512, 21.913], [2.618, 8.764, 23.725], [0.908, 1.59, 20.007], [3.765, 3.512, 23.304], [3.896, 5.507, 19.329], [1.179, 1.76, 22.2], [5.991, 10.432, 17.847], [2.618, 1.759, 23.725], [0.341, 2.633, 14.337], [-0.233, 10.512, 21.714], [5.058, 8.761, 23.671], [7.502, 9.041, 18.393], [7.458, 5.146, 17.583], [2.617, 5.264, 23.735], [3.766, 7.011, 23.304], [-0.252, 6.868, 19.614], [5.017, 10.506, 21.711], [6.29, 8.845, 20.071], [8.381, 11.024, 18.679], [3.052, 6.603, 16.994], [-0.226, 7.006, 21.721], [1.16, 5.42, 20.009], [-0.192, 1.755, 23.674], [7.541, 10.508, 21.918], [2.161, 8.798, 17.79], [3.312, 10.942, 18.578], [0.899, 7.047, 12.102], [-0.117, 6.973, 16.13], [0.072, 8.908, 16.099], [3.21, 5.64, 15.056], [4.531, 10.848, 16.38], [2.955, 1.973, 12.063], [6.45, 3.469, 18.172], [3.856, 8.518, 19.308], [5.78, 9.911, 15.061], [1.944, 3.153, 13.176], [0.738, 10.661, 17.898], [4.981, 3.489, 11.862], [5.584, 8.133, 15.691], [8.042, 8.655, 16.474], [3.016, 1.695, 16.313], [7.22, 9.798, 12.386], [9.761, 3.295, 10.136], [0.068, 3.168, 11.865]]}, "run_times": ["melt and quench of 2 cells with the learned potential PET-MAD, 64 runs (164 atoms): 2,116 to 5,305 s each on 4 vCPUs (AMD EPYC, Intel Xeon).", "r²SCAN relaxation, 128 runs (164 atoms): 418 to 20,547 s each on 16 vCPUs (AMD EPYC, Intel Xeon).", "HSE06 single point, 4 runs (164 atoms): 503 to 865 s each on 16 vCPUs (AMD EPYC, Intel Xeon)."]}